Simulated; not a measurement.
{"formula": "Nd10OSe14", "space_group": "I4_1/acd", "property": "relaxed structure and ground state", "method": {"name": "PBEsol", "program": "VASP 6.6.1", "in_general": "The crystal is relaxed with density functional theory in VASP, a plane-wave PAW code, using PBEsol, a GGA functional, with spin. DFT starts from a learned potential's guess (PET-MAD or PET-OMat) where that lies near the starting structure, and from the starting structure too where the guess goes far. A few collinear magnetic orders are tried wherever a moment survives, and the relaxation keeps the starting symmetry unless such an order lowers it. All this is at 0 K, for perfectly ordered crystals, without zero-point energy, spin–orbit coupling, a Hubbard U or long-range dispersion forces. VASP gives the energies, forces and stresses, and our own optimiser moves the atoms and the cell, with the stress corrected for the finite cutoff.", "caveats": ["Holding 4f in the core can leave false steps in formation energy against La and Lu, which keep it in the valence. We haven't measured them in PBEsol. A frozen 4f shell overstates the lanthanides' contraction. In our r²SCAN tests against measured cells, insulators' volumes were typically 2% too large with Pr or Nd and 1 to 2% too small with Dy to Tm, against 0.5% too large with Y, La or Lu.", "Our PAW files hold the 4f electrons of Nd in the core, as those of a trivalent ion, so its 4f moments and levels are left out unless a method treats that shell by name."]}, "notes": ["Nd is calculated as trivalent, with its 4f electrons held in the core, so their moment and levels are left out.", "Holding 4f in the core can leave false steps in formation energy against La and Lu, which keep it in the valence. We haven't measured them in PBEsol. A frozen 4f shell overstates the lanthanides' contraction. In our r²SCAN tests against measured cells, insulators' volumes were typically 2% too large with Pr or Nd and 1 to 2% too small with Dy to Tm, against 0.5% too large with Y, La or Lu."], "structure": {"origin_choice": 2, "cell": {"a": 15.512, "c": 20.499}, "sites": [["Nd", "16f", 0.1328, 0.3828, 0.125], ["Nd", "32g", 0.0039, 0.1213, 0.8095], ["Nd", "32g", 0.1312, 0.0264, 0.0475], ["O", "8a", 0, 0.25, 0.375], ["Se", "16e", 0.3569, 0, 0.25], ["Se", "32g", 0.0212, 0.1187, 0.502], ["Se", "32g", 0.0392, 0.0702, 0.1715], ["Se", "32g", 0.1578, 0.07, 0.9076]], "relaxed_in": "PBEsol", "starting_structure": "a measured one from the Crystallography Open Database", "before_relaxation": {"space_group": "I4_1/acd", "origin_choice": 2, "cell": {"a": 15.598, "c": 20.629}, "sites": [["Nd", "16f", 0.1338, 0.3838, 0.125], ["Nd", "32g", 0.0046, 0.1208, 0.8093], ["Nd", "32g", 0.1296, 0.0269, 0.0474], ["O", "8a", 0, 0.25, 0.375], ["Se", "16e", 0.354, 0, 0.25], ["Se", "32g", 0.0225, 0.1188, 0.5024], ["Se", "32g", 0.0388, 0.0706, 0.1716], ["Se", "32g", 0.157, 0.0711, 0.9073]]}}, "values": {"volume_Å3_per_atom": 24.66, "density_g_per_cm3": 6.91, "formation_energy_eV_per_atom": -2.021, "band_gap_eV": 1.3, "least_direct_gap_eV": 1.33, "magnetic_order_without_4f_moments": "none"}, "measured": ["The calculation began from the structure of COD 1508489 (Weber et al., Crystals, 2012, doi:10.3390/cryst2031136)."], "notes_on_the_results": {"notes": ["Relaxed Nd₁₀OSe₁₄: space group I4_1/acd, 100 atoms in the primitive cell, 24.66 Å³ per atom, 6.91 g/cm³", "Neighbours: Nd1 has 8 Se at 2.93 to 3.15 Å. Nd2 has 1 O at 2.41 Å and 7 Se at 2.88 to 3.37 Å [1 more Se at 3.97 Å]. Nd3 has 8 Se (7 at 2.92 to 3.03 and 1 at 3.47 Å) and 1 Nd at 3.77 Å. O has 4 Nd at 2.41 Å. Se1 has 6 Nd (2 at 2.94, 2 at 3.11 and 2 at 3.15 Å). Se2 has 5 Nd at 2.88 to 3.37 Å. Se3 has 5 Nd at 2.93 to 3.07 Å. Se4 has 6 Nd at 2.97 to 3.47 Å.", "Formation energy: −2.021 eV per atom, from double hcp Nd (space group P6_3/mmc), O₂ molecules and trigonal Se (space group P3_121).", "Magnetism: no moments survive from a start with parallel spins. Nd's 4f moment is left out, since its 4f electrons are held in the core.", "Band gap (PBEsol): 1.30 eV, indirect, from Γ to a point near k = (0, 0, 0.33). At their nearest, the two edges' k-points lie 0.10 Å⁻¹ apart. The least direct gap is 1.33 eV, at Γ. Here k is in the reciprocal axes of the conventional cell."]}, "run_times": {"this_calculation": ["The learned potential PET-OMat, first guess at the structure, which DFT may not use (100 atoms): 11 s on 4 vCPUs (AMD EPYC).", "VASP, PBEsol single point, 2 runs (100 atoms): 32 min (4 k-points, spin-polarised, light settings) and 37 min (2×2×2 k-mesh) on 32 vCPUs.", "The learned potential PET-OMat, finite-difference Hessian to precondition DFT's relaxation (100 atoms): 17 s on 4 vCPUs (AMD EPYC).", "VASP, PBEsol relaxation (100 atoms, 4 k-points, 3 steps): 69 min on 32 vCPUs (Intel Xeon).", "VASP, PBEsol single point with band energies (100 atoms, 2×2×2 k-mesh, bands at 39 k-points): 2.6 h on 32 vCPUs (AMD EPYC).", "Together these used 157 vCPU-hours."]}}